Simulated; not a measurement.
{"formula": "Mg3Pd2Ga7", "space_group": "R-3m", "property": "optical response and colour of a metal", "method": {"name": "r²SCAN", "program": "dft", "known_error": "In our tests on 21 metals, its reflectance near 633 nm missed the measured one by 4 percentage points in the median, but by 19 to 28 in copper, TiN and AuAl₂, and in an earlier test by 38 in VN."}, "notes": ["The spectrum is that of independent particles, without local fields or spin–orbit coupling. The free electrons' damping isn't calculated, but taken as 0.1 eV. The transitions between bands are smeared by 0.1 eV, and their lifetimes, which would smooth peaks and dips, are left out.", "A reflectance is a flat surface's at normal incidence, and the colour is that of its mirror reflection in daylight. They and ε are means over polarisations. The film is free-standing and has that mean ε, and the sunlight is AM1.5G. The sphere is far smaller than the wavelength, and a value for a range is a mean over photon energy.", "The lowest plasmon is taken as the first energy at which ε₁ rises through zero with an ε₂ under 2, or under 5 if that zero is sharp. The strongest peak of energy loss can lie far higher. Over 8 eV ε₁ often grazes zero, so the plasmon can be many eV wide, and another zero could have counted. Its energy hasn't been tested against measurement."], "caution": "The crystal's structure or ground state is in some doubt; see the notes after the results.", "values": {"unscreened_plasma_energy_of_free_electrons_eV": 5.92, "least_unscreened_plasma_energy_over_polarisations_eV": 4.54, "polarisation_of_plasmon_and_onset": "across c", "lowest_plasmon_eV": 14.21, "interband_onset_eV": null, "reflectance_percent": {"450 nm": 72, "550 nm": 71, "633 nm": 72, "650 nm": 72}, "permittivity_at_633_nm": {"ε1": -16, "ε2": 24}, "interband_ε2": {"0.5 eV": 176, "0.75 eV": 94, "1 eV": 49, "1.25 eV": 32, "1.5 eV": 28, "2 eV": 24, "3 eV": 12, "5 eV": 4.9}, "plasmonic_quality_−ε1/ε2_at_633_nm": 0.65, "colour_CIELAB": {"L*": 87, "a*": 1, "b*": 0, "C*": 1}, "sunlight_absorbed_by_an_opaque_piece_percent": 23, "daylight_through_a_10_nm_film_percent": 17, "width_of_hyperbolic_range_eV": 0.0, "absorption_of_a_small_sphere_in_water_um2_per_um3": {"400 to 700 nm": 11, "700 to 1350 nm": 2.4}, "mean_interband_ε2_from_800_to_2500_nm": 66}, "structure": {"cell": {"a": 5.337, "c": 25.356}, "sites": [["Mg", "3a", 0, 0, 0], ["Mg", "6c", 0, 0, 0.1444], ["Pd", "6c", 0, 0, 0.336], ["Ga", "3b", 0, 0, 0.5], ["Ga", "18h", 0.1626, 0.8374, 0.2505]], "relaxed_in": "r²SCAN", "starting_structure": "a calculated one from the Alexandria database"}, "ground_state": {"method": "r²SCAN", "program": "dft", "energy_above_hull_meV_per_atom": 108, "magnetic_order": "none"}, "notes_on_the_results": {"notes": ["The free electrons' plasma energy is 5.92 eV (6.5 across c and 4.5 along c). The plasmon is given for light polarised across c, where the crystal conducts best. With the transitions between bands, the lowest plasmon lies at 14.21 eV, where that polarisation's ε₁ rises through zero and ε₂, with the free electrons' part, is 0.47.", "For light polarised across c, the ε₂ of the transitions between bands is already over 1 at 0.3 eV, the lowest energy that is looked at, so no onset is given. A clear window, in which it stays under 1 just above the plasmon, is looked for only where the plasmon lies under 5 eV.", "At 633 nm, depending on the polarisation, it reflects 74% across c and 69% along c, a contrast of 5 points.", "The absorption of a small sphere of it in water has no strong, clear peak between 0.5 and 5 eV, but rises to 89 μm² per μm³ by 5 eV. The sphere's plasmon needs ε₁ near −3.5 and a small ε₂.", "The remaining notes are on the crystal's structure and ground state.", "Another structure of this formula, one built by analogy with a form of Mg₃Co₂Ga₇, in space group C2/c, lies 108 meV per atom below the crystal."]}, "run_times": {"this_property": ["r²SCAN single point with independent-particle optics (12 atoms, 320 k-points, 153 bands, k·p interpolation between the k-points): 2.2 min on 4 vCPUs (Intel Xeon)."]}}